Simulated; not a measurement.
{"formula": "SbTeSe", "space_group": "C2/m", "property": "lattice thermal conductivity", "of": {"temperature_K": 300}, "method": {"name": "the phonons' Boltzmann equation with three-phonon, four-phonon and isotope scattering but none by electrons, and wave-like tunnelling between branches, on forces from r²SCAN+rVV10", "program": "The DFT code, phono3py 4.13 and FourPhonon 1.3, with our own scripts for the force constants", "known_error": "In our test of r²SCAN+rVV10 near 300 K on 14 crystals of layers or chains, and none of molecules, it was typically a factor of 1.4 from the measured value, and mostly too high. None of those was a metal or a magnet, or held hydrogen."}, "notes": ["Te and Se are ordered here on sites with like surroundings, over which a real sample may mix them at random. The conductivity is the ordered model's. Scattering by disorder is left out, so the disordered alloy's may be several times lower, above all where it mixes unlike masses.", "The conductivity is a mean over directions, for the perfect lattice as it is at 0 K, whether or not that survives to this temperature.", "The force constants were fitted to the forces in 244 randomly displaced supercells, without the long-range forces of Born charges, which need a gap.", "Across weak bonds the value is the least sure: in three layered crystals, other random supercells moved it by 11 to 24%, and the ratio of the best direction to the worst by up to 37%.", "The strongest bonds set the cubic forces' share, which says little of a loosely held atom.", "The carriers' medians are weighted by the heat that each mode carries, and that of the free path needn't be the product of the other two. These medians follow whichever modes still carry the heat, so more scattering can raise them.", "The carriers' speed along a direction is only its part that way, and the figures that name no direction are of the mean.", "Branches are counted from the lowest at each wavevector.", "The phonons' mesh has 2,090 wavevectors, and a listed mode's share of the heat is that of all its equivalent wavevectors together. The modes nearest Γ also stand for the longer waves that the mesh misses, so their shares, and those of the lowest frequencies, depend on the mesh.", "Tunnelling between branches is in the conductivity, and is left out of the shares of the heat and of the medians.", "The grains' walls are taken to scatter every phonon. The values by axis within one grain have the bulk crystal's tunnelling.", "The heat capacity and the diffusivity too are the vibrations' alone.", "The supercells' electrons are smeared by 0.2 eV, which weakens any anomaly that comes from the Fermi surface.", "Wavevectors q are in the reciprocal axes of the conventional cell.", "The values leave out spin–orbit coupling."], "caution": "Some of these results are doubtful; see the notes after them.", "structure": {"cell": {"a": 14.282, "b": 4.186, "c": 6.737, "beta": 114.72}, "sites": [["Sb", "4i", 0.2295, 0, 0.2387], ["Te", "4i", 0.4181, 0, 0.0624], ["Se", "4i", 0.1349, 0, 0.4889]], "relaxed_in": "r²SCAN+rVV10", "starting_structure": "a calculated one from the Alexandria database"}, "values": {"conductivity_W_per_m_K": 1.2, "conductivity_by_axis_W_per_m_K": {"a": 0.83, "b": 1.9, "c": 0.81}, "principal_conductivities_W_per_m_K": [0.79, 0.9, 1.9], "isotopically_pure_conductivity_W_per_m_K": 1.2, "conductivity_in_100_nm_grains_W_per_m_K": 0.93, "conductivity_by_axis_within_one_100_nm_grain_W_per_m_K": {"a": 0.64, "b": 1.6, "c": 0.57}, "frequency_below_which_heat_is_carried_in_100_nm_grains_cm-1": {"50%": 30, "90%": 76}, "percent_of_heat_by_the_lowest_three_branches_in_100_nm_grains": 79, "lattice_thermal_diffusivity_mm2_per_s": 0.9, "isochoric_heat_capacity_MJ_per_m3_K": 1.32, "heat_carriers": {"median_free_path_nm": 18, "median_speed_km_per_s": 1.6, "median_lifetime_ps": 11, "percent_of_heat_capacity_that_carries_half_the_heat": 1.4}, "heat_carriers_along_the_best_direction": {"median_speed_km_per_s": 1.4, "median_lifetime_ps": 7.8, "percent_of_heat_capacity_that_carries_half_the_heat": 1.4}, "heat_carriers_along_the_worst_direction": {"median_speed_km_per_s": 1.2, "median_lifetime_ps": 14, "percent_of_heat_capacity_that_carries_half_the_heat": 0.28}, "frequency_below_which_heat_is_carried_cm-1": {"50%": 26, "90%": 67}, "percent_of_heat_by_frequency_cm-1": {"0 to 10": 10, "10 to 20": 27, "20 to 30": 22, "30 to 40": 17, "40 to 50": 8, "50 to 60": 4, "60 to 70": 3, "70 to 80": 2, "80 to 90": 1, "90 to 100": 1, "over 100": 5}, "percent_of_heat_by_branch": {"1": 32, "2": 29, "3": 22, "4": 3, "5": 3, "6": 2, "7 to 18": 8}, "modes_that_carry_the_most_heat": [{"branch": 3, "at": "q = (0, 0, 1/11)", "equivalent_wavevectors": 2, "frequency_cm-1": 11, "speed_km_per_s": 2.3, "lifetime_ps": 120, "percent_of_heat": 2.3}, {"branch": 1, "at": "q = (0, 0, 1/11)", "equivalent_wavevectors": 2, "frequency_cm-1": 9, "speed_km_per_s": 2.1, "lifetime_ps": 80, "percent_of_heat": 1.4}, {"branch": 1, "at": "q = (1/5, 1/19, −1/11)", "equivalent_wavevectors": 4, "frequency_cm-1": 10, "speed_km_per_s": 1.9, "lifetime_ps": 51, "percent_of_heat": 1.3}, {"branch": 2, "at": "q = (0, 1/19, 1/11)", "equivalent_wavevectors": 4, "frequency_cm-1": 10, "speed_km_per_s": 1.6, "lifetime_ps": 71, "percent_of_heat": 1.2}, {"branch": 2, "at": "q = (0, 1/19, 0)", "equivalent_wavevectors": 2, "frequency_cm-1": 9, "speed_km_per_s": 2.1, "lifetime_ps": 76, "percent_of_heat": 1.2}, {"branch": 3, "at": "q = (1/5, 1/19, 0)", "equivalent_wavevectors": 4, "frequency_cm-1": 18, "speed_km_per_s": 3.0, "lifetime_ps": 20, "percent_of_heat": 1.1}, {"branch": 3, "at": "q = (0, 1/19, 1/11)", "equivalent_wavevectors": 4, "frequency_cm-1": 20, "speed_km_per_s": 3.0, "lifetime_ps": 20, "percent_of_heat": 1.1}, {"branch": 3, "at": "q = (0, 1/19, 0)", "equivalent_wavevectors": 2, "frequency_cm-1": 13, "speed_km_per_s": 3.0, "lifetime_ps": 36, "percent_of_heat": 1.1}], "heat_capacity_weighted_anharmonic_linewidth_percent_of_frequency": 7.4, "cubic_forces_at_classical_thermal_displacements_percent_of_harmonic": 20, "four_phonon_percent_of_heat_carrying_phonons_scattering": 12, "tunnelling_percent_of_conductivity": 10}, "ground_state": {"method": "r²SCAN+rVV10", "program": "dft", "energy_above_hull_meV_per_atom": 48, "magnetic_order": "none"}, "notes_on_the_results": {"notes": ["The direction of the lowest principal value lies 28° from c.", "In r²SCAN+rVV10 the crystal has no gap, or one of under 0.1 eV. Heat that electrons carry, which is most of a good metal's, is left out, and so is their scattering of phonons. In our test, InAs, InSb and black phosphorus, whose calculated gaps are under 0.1 eV, came within 13% of their measured conductivities. Cu, TiC and θ-TaN came within 15% of the lattice's part in published calculations that have that scattering, but W was 4 times as high. Al was about 2 to 3.5 times as high as published even without it. TiN, HfN, TaC and NbC, which were checked for their high values, were 4 to 9 times as high as published lattice parts.", "The conductivity would be 13% higher without four-phonon scattering, and 2% lower in the relaxation-time approximation.", "Our own correction for the longest sound waves, which phono3py's mesh samples poorly, gives 8% of the conductivity.", "Tunnelling isn't calculated again for the mean values without four-phonon scattering, with one isotope of each element and in grains, but is held at 0.12 W/(m K).", "By the fitted force constants, the lowest optical mode at Γ is 41 cm⁻¹, moving the atoms mostly along b, with 74% of its kinetic energy on Sb and 26% on Te; and the lowest mode of the waves that double the cell, at q = (1, 0, 1/2), is 17 cm⁻¹, with 40% of its kinetic energy on Sb, 37% on Te and 23% on Se. Under 40 cm⁻¹ the fit can be off by tens of cm⁻¹, and can hide a weak instability.", "At 300 K its phonons are strongly damped. Heat then also shifts their frequencies, which is left out, and can change the value by a third or more.", "A separate calculation of its harmonic spectrum, by frozen waves, found no imaginary mode at its own wavevectors.", "The remaining notes are on the crystal's structure and ground state.", "The ground state's bands, in r²SCAN+rVV10, touch or overlap only slightly, and that functional can close a real gap."]}, "run_times": {"this_property": ["Drawing of randomly displaced supercells: 1 s on 4 vCPUs (Intel Xeon).", "r²SCAN+rVV10 single point, 248 runs: from 9 s (18 atoms, 24 k-points) to 63 s (30 atoms, 24 k-points) on 16 vCPUs (AMD EPYC), summing to 86 min.", "phono3py and FourPhonon, phonon Boltzmann transport with three-phonon scattering and randomly sampled four-phonon processes, after a fit of force constants to given forces (6 atoms, 2,090 three-phonon q-points): 6.4 min on 16 vCPUs (AMD EPYC).", "Together these used 25 vCPU-hours."]}}